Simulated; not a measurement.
{"formula": "V2OF5", "space_group": "C2", "property": "band gap", "method": {"name": "HSE06, without phonons or spin–orbit coupling", "program": "dft", "known_error": "In our tests on seven magnetic oxides of Ti or V, HSE06's gap was 0.9 to 2.2 eV wider than the measured one."}, "notes": ["The least direct gap is taken within one spin.", "HSE06's band edges were sought on its k-mesh, at points where the ground state's bands lie at or near their edges, and where its own levels pointed to a narrower gap. So a place that symmetry doesn't fix is usually taken from those bands, and is only rough.", "Excitations within a partly filled d shell can absorb light far below this gap.", "Coordinates of k are in the reciprocal axes of the conventional cell.", "The remaining notes are on the crystal's structure and ground state.", "r²SCAN+U can choose the wrong magnetic order, or give one to a crystal that really has none."], "caution": "The crystal's structure or ground state is in some doubt; see the notes after the results.", "values": {"band_gap_eV": 2.76, "gap_type": "indirect", "valence_top_at": "near k = (0.55, 0.32, −0.56)", "conduction_bottom_at": "zone-boundary point k = (1, 0, −0.5)", "least_direct_gap_eV": 2.85, "least_direct_gap_at": "zone-boundary point k = (1, 0, −0.5)", "sizes_of_the_largest_moments_within_atomic_spheres_μB": {"V": 1.47, "O": 0.17}}, "structure": {"cell": {"a": 8.891, "b": 5.13, "c": 9.35, "beta": 108.95}, "sites": [["V", "4c", 0.1112, 0, 0.3672], ["V", "4c", 0.1231, 0.5261, 0.871], ["O", "4c", 0.0324, 0.821, 0.7441], ["F", "2a", 0, 0.6165, 0], ["F", "2b", 0, 0.1281, 0.5], ["F", "4c", 0.0532, 0.3207, 0.2491], ["F", "4c", 0.2003, 0.2088, -0.0014], ["F", "4c", 0.2089, 0.7309, 0.5097], ["F", "4c", 0.2418, 0.4189, 0.7443]], "relaxed_in": "r²SCAN+U (U = 1 eV on V)", "starting_structure": "a calculated one from the Alexandria database"}, "ground_state": {"method": "r²SCAN+U", "program": "dft", "energy_above_hull_meV_per_atom": 0, "band_gap_eV": 1.34, "magnetic_order": "ferromagnetic", "kind_of_order_is_decided_in_this_method": false}, "notes_on_the_results": {"notes": ["Both edges belong to the majority spin.", "The remaining notes are on the crystal's structure and ground state.", "The magnetic order is undecided, since the lowest states are too close to rank with confidence."]}, "run_times": {"this_property": ["HSE06 single point with band energies (16 atoms, 32 k-points, bands at 4 k-points, spin-polarised): 1.8 min on 16 vCPUs (Intel Xeon)."]}}